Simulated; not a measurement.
{"formula": "YCuZnAs2", "space_group": "P3m1", "property": "Seebeck coefficient against doping and temperature", "of": {"carriers": "electrons"}, "method": {"name": "Boltzmann equation at a constant relaxation time, on HSE06's bands with spin–orbit coupling, as our own script fitted them to its levels and r²SCAN's", "program": "The DFT code and BoltzTraP2 26.3.1", "known_error": "In our tests on five undoped semimetals at 300 K, it had the wrong sign in two, and missed the measured coefficients by 8 to 79 μV/K, while it gave another, Fe₂VAl, a false gap of about 1 eV. In later tests with the DFT code on ScAs and WSi₂, whose bands overlap by over 1 eV, it had the right signs, and missed their small coefficients by up to 7 μV/K. In our tests on 16 doped crystals with gaps under 1 eV in r²SCAN, it missed 66 measured coefficients by 20 μV/K in the median, and nine in ten by under 70."}, "notes": ["BoltzTraP2 interpolated the bands from 483 k-points that symmetry leaves distinct, and misses further points near the edges by about 1 meV.", "The undoped values hang on the gap, and the coefficient above all on the assumption that electrons and holes have the same relaxation time. At 300 K they hold only for a perfect crystal, since a real one's defects can outnumber so few carriers.", "Each mass is that of one parabolic band with as many electrons and the same conductivity or Seebeck coefficient. Those are of the electrons alone, and count the undoped crystal's own among them.", "The values without an axis are for grains of all orientations side by side.", "While one sign of carrier conducts, the coefficient depends on how the relaxation time changes with energy, and not on its length. The second set of values has scattering in proportion to the density of states, which in doped crystals missed measurements by more, nearly always falling short, and sometimes had the wrong sign.", "Doping only moves the Fermi level in the static crystal's bands, which is crude at 10²¹ per cm³. Phonon drag and polarons are left out, and whether the crystal can be so doped or so heated isn't calculated."], "caution": "Some of these results are doubtful; see the notes after them.", "values": {"net_doping_per_cm3": [1e+18, 1e+19, 1e+20, 1e+21], "seebeck_coefficient_microvolt_per_K": {"300 K": [-501, -305, -133, -61], "600 K": [-209, -406, -233, -104], "900 K": [2, -222, -294, -137]}, "seebeck_coefficient_with_scattering_by_density_of_states_microvolt_per_K": {"300 K": [-442, -250, -83, -31], "600 K": [230, -261, -152, -55], "900 K": [201, 127, -180, -84]}, "seebeck_coefficient_by_axis_microvolt_per_K": {"a": {"300 K": [-506, -311, -140, -68], "600 K": [-210, -420, -248, -112], "900 K": [-28, -250, -309, -145]}, "c": {"300 K": [-490, -294, -117, -21], "600 K": [-207, -368, -189, -54], "900 K": [91, -131, -235, -89]}}, "conductivity_over_relaxation_time_1e18_per_ohm_m_s": {"300 K": [0.072, 0.72, 6.8, 54], "600 K": [0.14, 0.65, 6.2, 53], "900 K": [0.92, 1.0, 5.8, 51]}, "conductivity_over_relaxation_time_by_axis_1e18_per_ohm_m_s": {"a": {"300 K": [0.073, 0.73, 7.1, 69], "600 K": [0.16, 0.71, 6.9, 68], "900 K": [1.0, 1.2, 6.9, 67]}, "c": {"300 K": [0.071, 0.7, 6.1, 24], "600 K": [0.11, 0.52, 4.6, 22], "900 K": [0.68, 0.71, 3.5, 20]}}, "undoped_seebeck_coefficient_microvolt_per_K": {"300 K": 133, "600 K": 50, "900 K": 30}, "undoped_seebeck_coefficient_with_scattering_by_density_of_states_microvolt_per_K": {"300 K": 576, "600 K": 290, "900 K": 204}, "undoped_seebeck_coefficient_by_axis_microvolt_per_K": {"a": {"300 K": 204, "600 K": 50, "900 K": 1}, "c": {"300 K": -106, "600 K": 48, "900 K": 116}}, "undoped_conductivity_over_relaxation_time_1e18_per_ohm_m_s": {"300 K": 0.0012, "600 K": 0.14, "900 K": 0.93}, "undoped_conductivity_over_relaxation_time_by_axis_1e18_per_ohm_m_s": {"a": {"300 K": 0.0014, "600 K": 0.16, "900 K": 1.0}, "c": {"300 K": 0.00084, "600 K": 0.1, "900 K": 0.7}}, "undoped_carriers_of_each_sign_per_cm3": {"300 K": 6000000000000000.0, "600 K": 8.2e+17, "900 K": 6.2e+18}, "fermi_level_above_the_conduction_band_bottom_eV": {"300 K": [-0.09, -0.02, 0.06, 0.24], "600 K": [-0.21, -0.11, 0.02, 0.23], "900 K": [-0.26, -0.21, -0.04, 0.21]}, "conductivity_mass_in_electron_masses": {"300 K": [0.39, 0.39, 0.42, 0.52], "600 K": [0.44, 0.44, 0.46, 0.53], "900 K": [0.48, 0.48, 0.49, 0.55]}, "seebeck_mass_in_electron_masses": {"300 K": [1.1, 1.1, 1.1, 2.1], "600 K": [1.3, 1.3, 1.4, 1.9], "900 K": [1.5, 1.5, 1.6, 1.8]}, "highest_power_factor_over_relaxation_time_1e10_W_per_m_K2_s": {"300 K": 21, "600 K": 58, "900 K": 97}, "doping_at_that_power_factor_per_cm3": {"300 K": 9e+20, "600 K": 9e+20, "900 K": 1e+21}, "seebeck_coefficient_at_that_power_factor_microvolt_per_K": {"300 K": -66, "600 K": -110, "900 K": -137}, "with_a_coefficient_of_at_least_100_microvolt_per_K": {"highest_power_factor_over_relaxation_time_1e10_W_per_m_K2_s": {"300 K": 12}, "doping_at_that_power_factor_per_cm3": {"300 K": 2e+20}, "seebeck_coefficient_at_that_power_factor_microvolt_per_K": {"300 K": -101}}, "gap_of_these_bands_eV": 0.37}, "structure": {"cell": {"a": 4.092, "c": 6.717}, "sites": [["Y", "1a", 0, 0, 0], ["Cu", "1b", "1/3", "2/3", 0.3427], ["Zn", "1c", "2/3", "1/3", 0.6059], ["As", "1b", "1/3", "2/3", 0.731], ["As", "1c", "2/3", "1/3", 0.2377]], "relaxed_in": "r²SCAN", "starting_structure": "a calculated one from the Materials Project"}, "ground_state": {"method": "r²SCAN", "program": "dft", "energy_above_hull_meV_per_atom": 9, "magnetic_order": "none"}, "notes_on_the_results": {"notes": ["The bands are r²SCAN's, corrected by a fit to HSE06's own levels at 44 k-points. Near the edges the fit misses a point that is left out of it by about 4 meV, on average.", "The bands have a gap of 0.37 eV, against a gap of 0.13 eV in r²SCAN with spin–orbit coupling.", "Within 0.3 eV of their bottom, the conduction bands have minima at L (3 valleys). Valleys with a barrier of under 15 meV between them count as one.", "The undoped crystal's own electrons and holes change the coefficient by 10 μV/K or more up to 10¹⁹ per cm³ at 600 K and up to 10¹⁹ at 900 K, and the second set's often at heavier doping and lower temperature too. Those values, of which some even have their sign reversed, hang on the gap, and on giving electrons and holes the same relaxation time.", "The highest power factor is sought among the dopings of 10¹⁷ to 10²¹ per cm³ that give the coefficient the carriers' own sign, and leave the Fermi level within 0.5 eV of the gap. At 900 K it is still rising at one of those limits. At 300 K its coefficient is under 100 μV/K in size, so the carriers' own conduction of heat would leave a poor thermoelectric.", "The remaining notes are on the crystal's structure and ground state.", "In r²SCAN, a gap as narrow as this crystal's is often half the real one, or less."]}, "run_times": {"this_property": ["r²SCAN+SOC single point with band energies, 5 runs (5 atoms, 240 k-points): from 6 s (bands at 54 k-points) to 18 s (bands at 126 k-points) on 16 vCPUs, summing to 58 s.", "r²SCAN+SOC single point with band energies, 4 runs (5 atoms, 240 k-points): from 27 s (bands at 8 k-points) to 32 s (bands at 23 k-points) on 4 vCPUs (Intel Xeon), summing to 2.0 min.", "Gaussian-process model of a hybrid's correction to the bands, 3 runs: 2 s each on 4 vCPUs (AMD EPYC), summing to 6 s.", "HSE06+SOC single point with band energies, 2 runs (5 atoms, 75 k-points, light settings): 56 s (bands at 18 k-points) and 2.2 min (bands at 14 k-points) on 16 vCPUs.", "BoltzTraP2, band interpolation and Boltzmann transport (5 atoms, 10 bands, 483 irreducible k-points): 23 s on 4 vCPUs (AMD EPYC).", "BoltzTraP2, band interpolation and search for valleys (5 atoms, 10 bands, 483 irreducible k-points): 33 s on 4 vCPUs (AMD EPYC).", "Together these used 77 vCPU-minutes."]}}